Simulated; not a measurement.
{"property": "capture of carriers at a defect's level", "host": "α-Al₂O₃", "formula": "Al2O3", "space_group": "R-3c", "defect": "S on a site of O", "symbol": "S_O", "level": "(+2/+1)", "series": ["Capture at the levels of S_O in α-Al₂O₃", "Capture at the (+2/+1) level of S_O in α-Al₂O₃, alone and with a neighbouring defect", "Capture at the (+2/+1) level of defects on a site of O in α-Al₂O₃", "Capture at the (+2/+1) level of S on an anion's site, in several hosts"], "method": "Every value is calculated by DFT, and not measured, in our plane-wave PAW DFT code. Each is under its method's name: the screened hybrid HSE06; DD-r²SCAN, which is r²SCAN with a share of 1/ε∞ = 0.322 of unscreened exact exchange; the middle-range hybrid HISS; or plain r²SCAN, whose gap is too narrow. The cell has 190 sites, on r²SCAN's lattice, with one mean-value k-point and smooth cutoffs centred on 510 eV (HSE06 and HISS) and 540 eV (DD-r²SCAN and r²SCAN). Each charge's start came from a search of many sites, shapes and spins in r²SCAN and HSE06. HSE06 relaxed those starts. To find two states that a downhill path joins, one charge's structure is then given the other charge and relaxed. Each method relaxed both states at those spins, and followed each along the line through the minima, with closed shells kept unpolarised. Lower electronic states were searched for at both minima's structures, and not at the other points. The points take a looser SCF tolerance than the default, which moved a test's energy by under 0.2 meV. Where the carrier leaves its orbital on the defect, the difference of the two curves is extended as a straight line. Levels have Kumagai and Oba's correction (Phys. Rev. B 89, 195205), and count from that method's own band edges. The ions beyond the cell are added, as a second vibration that a point charge displaces, to the relaxation energies, Huang–Rhys factors, light, barriers and cross-sections. Cross-sections follow Alkauskas, Yan and Van de Walle (Phys. Rev. B 90, 075202), on each method's anharmonic curves. All take HSE06's electron–phonon coupling with the bands within 26 meV of the edge, uncorrected for the cell's charge, and a point charge's Sommerfeld factor at HSE06's harmonic mean mass. That analysis is by our own code. There is no spin–orbit coupling, dispersion term, vibrational entropy or narrowing of the gap by vibrations.", "lab_check": {"result": "This kind missed most of the marks that were set before it was compared with measurements. Only its levels passed. The figures are HSE06's, mostly for Si, Ge and GaN, and no gate oxide or silicon nitride was checked.", "levels": "Passed in HSE06 and DD-r²SCAN, and missed in the other two. 55 of 57 were found, and missed by 0.13 eV on average (10% of the gap), and by up to 0.67. DD-r²SCAN's missed by 0.13, HISS's by 0.18 and r²SCAN's by 0.28. Differences within a host missed by 0.14 eV, which is 90% of their mean size, though those over 0.2 eV had the right sign in 93% of pairs. The only three in oxides (Ga₂O₃ and ZnO) were all about 0.4 eV too shallow (34 to 71% of their depth). HSE06's gaps of GaN and AlN are 8% too narrow, and the other hybrids' 5 to 16% too wide. Oxides' gaps may be further off.", "relaxation_energies": "Missed. 20 were too large by 0.17 eV on average (53% of the measured mean), as an offset and not a factor, and the other hybrids' were larger still. In GaN about 0.07 eV of that comes from how the measured ones are defined. Changes within a host were good to 28%, and those over 0.1 eV had the right sign in 96% of pairs. Ten phonon energies were 37% too low, largely as they leave out the ions beyond the cell.", "light": "Missed. All 16 energies were too low, by 0.45 eV on average (17%; DD-r²SCAN's missed by 12% and HISS's by 11%) and by up to 1.3 in ZnO, though changes over 0.2 eV within a host all had the right sign. Ten widths in GaN were within 11% on average, but their order was unreliable.", "cross_sections": "Missed badly. 30 of 44 got a value. The 16 that release under three times their relaxation energy were off by a median factor of 10, and by up to 10⁵. The other 14 were off by a median factor of about 6,000, and by up to 10¹⁰ or more, nearly all too low, as were all 7 at attractive centres.", "barriers": "Missed. The cross-sections' own had a value for only 11, which missed by 0.02 eV on average, or as much as their size. Of the 16 classical barriers on the curves, 8 were under 0.1 eV, and the rest were 0.12 to 2.3 eV. So a high barrier or a small cross-section here doesn't show that the real capture is slow."}, "known_error": "A random sample, of 69 levels of 25 defects, was repeated in HSE06 in a cell about twice as large, at one k-point. In gaps over 2 eV the levels moved by 0.3% of the gap on average, the relaxation energies by 1.5% of their mean and the barriers by 5% of theirs. In narrower gaps those were 1.3%, 7% and 27%, the last mostly in a few cases. Cross-sections typically moved under twofold, but at worst by over 10⁵ (in Ge). By the later, fuller set of those repeats, about one in nine distances between the minima, and one in seven Huang–Rhys factors, moved by 10% or more. Searching 26 crossings in all coordinates changed their barriers by about 20% of their mean, and lowered 5 by over 0.1 eV. In a small cell, VASP's HSE06 repeated 172 sums of the two relaxation energies to 0.3% of their mean in the wider gaps, and to 0.5% in the narrower. In one more it ended in another electronic state, and was 55% higher. A barrier that rests on an extended curve is rough. Searching 47 defects again, with three times the random moves, found a state that was over 0.1 eV lower at 5 of their 154 stable charges (3%), all in oxides.", "definitions": "Q is the mass-weighted distance along the straight line from the higher charge's minimum (x = 0) to the lower's (x = 1). A charge's relaxation energy is its energy at the other's structure above its own minimum. Its phonon energy is from the cell's curvature along Q about that minimum, and its Huang–Rhys factor counts the phonons in its relaxation. A barrier on the curves is the least classical energy at which the two states meet, with the carrier at its band's edge. Tunnelling or a crossing off the line can make a real activation energy far lower, and a repulsive centre's field adds to it. Marcus's is (released − λ)²/4λ, for the mean relaxation energy λ, where the two are within twofold. A capture is inverted if it releases more than the final charge's relaxation energy. Light's energies are vertical ones, between the level and that band's edge. They're given where they lie in the gap and both charges keep the carrier on the defect, and don't show that it glows. A width is at half height, for a Gaussian. It takes one vibration along the line for all those in the cell, and so is narrower than they would give wherever soft and stiff ones both take part. A cross-section is for direct capture by many phonons alone, into one final structure, and is the coefficient over √(3kT/m), with the density-of-states mass. It leaves out capture through excited or hydrogen-like states, other vibrations, Auger capture and light, so a real one can be far larger. The carrier is taken to be in its band, though many oxides trap holes by themselves. A host's atom between the sites, with an empty site beside it, has sometimes just swung aside by about 1 Å, with its bonds whole. A small v is a vacancy.", "notes_with_values_in_HSE06_unless_they_name_another_method": ["Some of these results are doubtful; see the notes after them."], "band_gap_eV": {"HSE06": 8.11, "DD-r²SCAN": 10.15, "HISS": 9.45, "r²SCAN": 7.15}, "level_above_valence_band_eV": {"HSE06": 1.85, "DD-r²SCAN": 2.81, "HISS": 2.48, "r²SCAN": 0.82}, "distance_between_the_minima_u½Å": {"HSE06": 3.95, "DD-r²SCAN": 4.03, "HISS": 4.03, "r²SCAN": 3.88}, "longest_move_of_an_atom_Å": {"HSE06": 0.63, "DD-r²SCAN": 0.64, "HISS": 0.64, "r²SCAN": 0.62}, "part_of_each_relaxation_energy_from_ions_beyond_the_cell_eV": 0.39, "states": [{"charge": 2, "net_spin_μB": 0, "structure_in_HSE06": "One S lies 0.41 Å from a 4-fold site of O, with 1 O at 1.71 Å and 4 Al at 2.15 to 2.42 Å. Of the host's other atoms, these have drawn apart: O–Al from 1.97 to 2.84 Å.", "relaxation_energy_eV": {"HSE06": 2.32, "DD-r²SCAN": 2.74, "HISS": 2.83, "r²SCAN": 1.59}, "phonon_energy_meV": {"HSE06": 76, "DD-r²SCAN": 79, "HISS": 81, "r²SCAN": 68}, "Huang_Rhys_factor": {"HSE06": 29.0, "DD-r²SCAN": 33.0, "HISS": 34.0, "r²SCAN": 21.0}}, {"charge": 1, "net_spin_μB": 1, "structure_in_HSE06": "Only an atom's twelve nearest neighbours are counted, and others may be as near as the last.", "relaxation_energy_eV": {"HSE06": 3.44, "DD-r²SCAN": 3.66, "HISS": 3.72, "r²SCAN": 3.38}, "phonon_energy_meV": {"HSE06": 38, "DD-r²SCAN": 39, "HISS": 40, "r²SCAN": 39}, "Huang_Rhys_factor": {"HSE06": 83.0, "DD-r²SCAN": 87.0, "HISS": 87.0, "r²SCAN": 80.0}}], "electron_capture": {"reaction": "S_O(+2) + e⁻ → S_O(+1)", "centre": "attractive", "energy_released_eV": {"HSE06": 6.26, "DD-r²SCAN": 7.34, "HISS": 6.96, "r²SCAN": 6.33}, "barrier_on_the_curves_eV": {"DD-r²SCAN": "over 2.5"}, "Marcus's_barrier_eV": {"HSE06": 0.99, "DD-r²SCAN": 1.34, "HISS": 1.04}, "emitted_light_eV": {"HSE06": 2.82, "DD-r²SCAN": 3.68, "HISS": 3.25, "r²SCAN": 2.95}, "its_width_at_0_K_eV": {"HSE06": 0.95, "DD-r²SCAN": 0.98, "HISS": 0.97, "r²SCAN": 0.97}, "absorbed_light_that_frees_the_carrier_eV": {"DD-r²SCAN": 10.09}, "doubts_on_the_cross_section": "An attractive centre often captures much faster through its hydrogen-like states.", "direct_multiphonon_cross_section_at_300_K_cm²": {"HSE06": 5.6e-22, "DD-r²SCAN": "under 1e-24", "HISS": 6.1e-24, "r²SCAN": 2.6e-22}, "in_HSE06": {"coupling_eV_per_u½Å": 0.017, "coupling_taken_at": "S_O(+1)", "Sommerfeld_factor_at_300_K": 20.0, "coefficient_at_300_K_cm³_per_s": 1.1e-14, "cross_section_cm²": {"150 K": 6.2e-22, "450 K": 1.2e-21}, "its_activation_energy_near_300_K_eV": 0.02}}, "hole_capture": {"reaction": "S_O(+1) + h⁺ → S_O(+2)", "centre": "repulsive", "energy_released_eV": {"HSE06": 1.85, "DD-r²SCAN": 2.81, "HISS": 2.48, "r²SCAN": 0.82}, "barrier_on_the_curves_eV": {"HSE06": 0.07, "DD-r²SCAN": 0.0, "HISS": 0.04}, "Marcus's_barrier_eV": {"HSE06": 0.09, "DD-r²SCAN": 0.01, "HISS": 0.05}, "emitted_light_eV": {"DD-r²SCAN": 0.06}, "absorbed_light_that_frees_the_carrier_eV": {"HSE06": 5.3, "DD-r²SCAN": 6.47, "HISS": 6.2, "r²SCAN": 4.2}, "direct_multiphonon_cross_section_at_300_K_cm²": {"HSE06": 2.3e-18, "DD-r²SCAN": 1.3e-17, "HISS": 6.3e-18, "r²SCAN": 2.9e-21}, "its_range_among_the_hybrids_in_decades": 0.8, "in_HSE06": {"coupling_eV_per_u½Å": 0.015, "coupling_taken_at": "S_O(+2)", "Sommerfeld_factor_at_300_K": 0.0013, "coefficient_at_300_K_cm³_per_s": 1.9e-11, "cross_section_cm²": {"150 K": 2.6e-19, "450 K": 7e-18}, "its_activation_energy_near_300_K_eV": 0.07}}, "agreement_between_methods": {"the_level_lies": {"in the gap's lower half": "HSE06, DD-r²SCAN, HISS and r²SCAN"}, "the_lower_barrier_on_the_curves_is": {"the hole's": "HSE06, DD-r²SCAN, HISS and r²SCAN"}, "the_electron's_capture_is": {"inverted": "HSE06, DD-r²SCAN, HISS and r²SCAN"}, "the_hole's_capture_is": {"not inverted": "HSE06, HISS and r²SCAN", "inverted": "DD-r²SCAN"}, "range_of_λ_among_the_hybrids_as_percent_of_its_mean": 13}, "atoms_in_HSE06": {"orbital_that_takes_the_carrier": "By Löwdin's projections at x = 0.5 and one k-point, which can make like atoms differ, it has 52% on S1 (mostly p) and 24% on O1 (mostly p), and 1% on the half of the atoms that is furthest from the defect.", "bonds_and_near_distances_that_change_most_Å_from_+2_to_+1": ["O1–S1 1.706 → 2.691", "O1–Al7 2.838 → 2.074", "O1–Al5 2.176 → 1.980", "Al6–O1 2.046 → 1.881", "Al3–O3 2.235 → 2.088", "Al4–S1 2.418 → 2.276"], "columns": "atom | place at x = 0, in Å from the defect's middle | move to x = 1, in Å | moments at x = 0 and 1, in μB | Bader charges likewise", "nearest_atoms": ["S1 | 0.00 0.00 0.00 | 0.20 -0.15 0.28 | 0.00 0.56 | -0.41 -1.05", "O1 | -0.43 0.93 -1.37 | -0.14 0.41 -0.45 | 0.00 0.08 | -1.41 -1.67", "Al1 | -1.69 -0.14 1.31 | 0.01 0.00 -0.04 | 0.00 0.01 | 2.56 2.56", "Al2 | 1.13 -1.74 -0.72 | 0.02 -0.03 0.00 | 0.00 0.01 | 2.56 2.56", "Al3 | 1.42 1.31 -1.13 | -0.24 0.03 -0.01 | 0.00 0.03 | 2.57 2.57", "Al4 | 0.98 1.42 1.69 | 0.03 0.01 0.01 | 0.00 0.03 | 2.57 2.57", "O2 | -0.41 -1.61 -1.98 | 0.01 0.07 0.06 | 0.00 0.04 | -1.71 -1.70", "O3 | 0.33 2.60 0.34 | -0.01 -0.02 -0.03 | 0.00 0.00 | -1.71 -1.72", "O4 | -0.68 -1.33 2.42 | -0.02 -0.04 0.06 | 0.00 0.04 | -1.71 -1.69", "O5 | 1.86 -0.07 2.35 | 0.02 -0.01 0.04 | 0.00 0.08 | -1.71 -1.68", "Al5 | -1.34 2.68 -0.45 | 0.01 -0.04 -0.08 | 0.00 0.00 | 2.59 2.59", "Al6 | -1.36 -0.24 -2.77 | 0.03 0.12 0.04 | 0.00 0.00 | 2.59 2.59", "Al7 | -1.41 2.76 -3.30 | 0.06 -0.09 0.09 | 0.00 0.01 | 2.58 2.59"]}, "curves_in_HSE06": {"columns": "x | Q in u½Å | the cell's energy in eV above its own minimum, of S_O(+2) | of S_O(+1). Brackets mark a point that the curve leaves out, as one charge's electrons are changing their state there or before it, and a dash one that wasn't obtained.", "points": ["-0.37 | -1.45 | 2.672 | (7.945)", "-0.29 | -1.16 | 1.456 | 6.463", "-0.21 | -0.83 | 0.629 | 5.214", "-0.15 | -0.60 | 0.291 | 4.504", "0.00 | 0.00 | 0.000 | 3.049", "0.17 | 0.66 | 0.197 | 1.880", "0.33 | 1.32 | 0.595 | 1.073", "0.50 | 1.98 | 1.019 | 0.555", "0.67 | 2.64 | 1.386 | 0.240", "0.83 | 3.30 | 1.677 | 0.063", "1.00 | 3.95 | 1.922 | 0.000", "1.25 | 4.96 | 2.379 | 0.212", "1.41 | 5.58 | 2.883 | 0.657", "1.56 | 6.17 | 3.709 | 1.465", "1.70 | 6.71 | 4.921 | 2.680"]}, "host_crystal": {"primitive_cell_Å": ["-4.7596 0.0000 0.0000", "2.3798 -4.1219 0.0000", "-2.3798 1.3740 4.3321"], "supercell_matrix": [[-2, -3, -1], [0, 2, -1], [3, 0, -1]], "nearest_image_Å": 12.7, "means_over_directions_in_r²SCAN": {"optical_permittivity": 3.1, "static_permittivity": 10.1, "mean_longitudinal_optical_phonon_meV": 108}, "masses_of_one_band_and_valley_in_HSE06": {"electron": {"density_of_states": 0.38, "harmonic_mean": 0.38}, "hole": {"density_of_states": 2.1, "harmonic_mean": 0.9}}}, "notes_on_the_results": {"notes_with_values_in_HSE06_unless_they_name_another_method": ["S_O(+2) is never the lowest charge (a negative U), by at least 0.48 eV: +4 and 0 are equal at 2.05 eV from the valence band's edge.", "At the other charge's structure S_O(+2) has a lower electronic state than the one whose values are given: by 0.15 eV in HSE06 (net spin 2 μB), 0.30 eV in DD-r²SCAN (net spin 2 μB), 0.23 eV in HISS (net spin 2 μB) and 0.11 eV in r²SCAN (net spin 2 μB).", "S_O(+1) is never the lowest charge (a negative U), by at least 0.29 eV: +4 and 0 are equal at 2.05 eV from the valence band's edge.", "In HSE06, DD-r²SCAN, HISS and r²SCAN an atom moves by over 0.6 Å, so one straight vibration describes the change only roughly."]}, "run_times": ["HSE06 relaxation and search for lower electronic states in our DFT code, 3 runs (190 atoms): 17 to 25 s each on one H200.", "HSE06 in our DFT code: both charges' relaxations, the points of both curves, and the searches for lower electronic states (190 atoms): 210 s on one H200.", "HSE06 relaxation of the perfect supercell, and band edges in the primitive cell, in our DFT code (190 atoms): 22 s on one H200.", "HSE06 electron–phonon couplings with the band edges in our DFT code (190 atoms): 91 s on one H200.", "DD-r²SCAN in our DFT code: both charges' relaxations, the points of both curves, and the searches for lower electronic states (190 atoms): 328 s on one H200.", "DD-r²SCAN relaxation of the perfect supercell, and band edges in the primitive cell, in our DFT code (190 atoms): 14 s on one H200.", "HISS in our DFT code: both charges' relaxations, the points of both curves, and the searches for lower electronic states (190 atoms): 305 s on one H100.", "HISS relaxation of the perfect supercell, and band edges in the primitive cell, in our DFT code (190 atoms): 28 s on one H200.", "r²SCAN in our DFT code: both charges' relaxations, the points of both curves, and the searches for lower electronic states (190 atoms): 545 s on 32 vCPUs (AMD EPYC).", "r²SCAN relaxation of the perfect supercell, and band edges in the primitive cell, in our DFT code (190 atoms): 12 s on 32 vCPUs (AMD EPYC)."]}